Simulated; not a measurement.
{"material": "amorphous SiO₂/largely crystalline HfO₂ with an oxide layer of 75% Zr and 25% B", "family": "dipole layers between amorphous silica and largely crystalline hafnia", "design": {"dopant": "B", "codopant": "Zr", "share": 75}, "added_cations_1e14_per_cm2": {"B": 1.81, "Zr": 5.44}, "method": "Learned potentials made this structure. NEP89 quenched the two films, and PET-MAD relaxed them, and then, with every mass set to 25 u, melted the middle of the stack at 5000 K, held it at 3200 K for 4.5 ps, cooled it to 1400 K in 9 ps and then to 100 K, and relaxed it. r²SCAN at 500 eV (PAW, Γ point, dipole correction) then relaxed it for up to 12 steps, towards 0.12 eV/Å. Atoms tagged 0 stayed where the potentials put them, and those tagged 2 moved as one body. The undoped stacks' and crystalline oxides' values were calculated beforehand in the DFT code, with the same PAW files. A threshold shift is the vacuum step of a blank, which is the same stack with a layer of HfO₂, less this stack's.", "check_against_measurements": "This method missed its check: for six elements, differences between mean shifts were 0.32 V off, where 0.25 was allowed and predicting no change gives 0.44. That supports a large change's direction, and not its size. The other quantities are unchecked. No measured shift was compared for B. No measured shift was compared for Zr.", "limits": "There is no silicon channel, gate metal or fixed charge, and the layer was put at the interface by hand. The potentials have no explicit long-range electrostatics. PET-MAD's energies favour large dipoles more than r²SCAN's do, so it probably exaggerates differences between layers. The slab's free faces can set its gap. The melt's height is fixed by an assumed volume for each oxide, which the added thickness mostly repeats.", "note": "This is one small glass. Its step scatters from glass to glass by 0.6 to 1.2 V, depending on the layer, so only the mean of many is a prediction. A state's shares are as the DFT code divides it among the atoms, and another division would give other shares.", "zero_of_the_shifts": "The blank only adds HfO₂ to HfO₂, which should shift nothing, yet its vacuum step lies 0.26 ± 0.05 V from that of the stack with no layer, for an unknown cause. So the zero of these shifts is unsure by about that much, and those from the blank were mostly more negative than the measured ones. This layer's mean shift is negative from the blank and positive from the stack with no layer, so the calculation doesn't show which way it moves a threshold.", "threshold_shift_of_all_cells_V": {"mean": -0.106, "standard_error": 0.074, "cells": 128, "mean_from_the_stack_with_no_layer": 0.158}, "r2SCAN": {"vacuum_step_hafnia_less_silica_eV": -1.245, "slab_gap_eV": 4.478, "highest_filled_state_shares": {"O": 0.95, "Si": 0.01, "Hf": 0.02, "Zr": 0.02, "B": 0.0}, "lowest_empty_state_shares": {"O": 0.4, "Si": 0.0, "Hf": 0.55, "Zr": 0.04, "B": 0.0}, "threshold_shift_V": -0.532, "largest_force_left_eV_per_angstrom": 0.078, "dopants": {"B": {"effective_coordination_number": 2.98, "oxygen_bond_angstrom": 1.381, "share_of_its_oxygens_on_Si": 0.0, "share_of_its_oxygens_on_Hf": 0.67}, "Zr": {"effective_coordination_number": 4.86, "oxygen_bond_angstrom": 2.055, "share_of_its_oxygens_on_Si": 0.31, "share_of_its_oxygens_on_Hf": 0.65}}, "Si_O_Si_bridges": 39, "oxygens_on_one_Si": 18, "O_O_bonds": 0}, "structure_from_the_learned_potentials": {"cell_angstrom": [10.5, 10.5, 30.0], "elements": "O O Si O Si Si Si O O O O Si O O O O O O O Si O Si O Si O Si Si O O Si O Si O O O O O Si O O Si O Si Si O O Si O O O O Si Si O O O Si O Si O O O O O O O O Si O Si Si O O O O O Hf O O Hf Hf Hf O O Hf O O O O O Hf O O Hf Hf Hf Hf O O O O O Hf O Hf O O O Hf O O O O O O O Hf Hf Hf Hf Hf O Hf Hf O O O O O O Hf O O Hf O O O Hf O O Hf O O O Zr Zr Zr O Zr O Zr O O O O O O O O B O O O O O Zr B", "tags": "10101110010010010110101010010010010000111011101000000100111001110110001011212111111121122221121212111121122121122222111111212111111121111221111111111111111111111111111", "positions_angstrom": [[3.906, 1.407, 10.268], [4.858, 1.587, 7.918], [4.87, 6.703, 9.796], [4.294, 5.002, 6.996], [9.514, 1.369, 11.319], [1.545, 2.569, 12.42], [1.9, 7.739, 16.322], [9.667, 4.363, 6.4], [8.791, 8.791, 8.544], [0.626, 1.619, 11.484], [9.619, 6.216, 8.064], [8.195, 3.984, 7.021], [3.926, 5.689, 10.608], [8.882, 0.385, 5.449], [7.023, 5.058, 6.665], [8.892, 2.828, 11.005], [2.601, 3.229, 6.184], [2.663, 1.668, 13.198], [6.432, 2.512, 10.162], [2.325, 1.642, 6.285], [9.428, 8.753, 15.113], [7.65, 1.052, 6.295], [2.017, 6.583, 15.183], [9.894, 7.629, 8.8], [7.119, 8.754, 12.678], [5.708, 5.776, 7.253], [1.197, 8.036, 6.524], [7.464, 4.974, 10.909], [0.794, 8.129, 8.122], [0.125, 5.529, 6.97], [5.803, 7.633, 10.832], [8.999, 10.402, 8.549], [2.305, 1.253, 7.888], [3.058, 5.955, 13.01], [0.942, 1.291, 5.542], [7.701, 0.554, 7.847], [5.988, 5.991, 8.84], [3.509, 1.893, 8.795], [5.916, 10.403, 10.964], [0.614, 3.235, 13.562], [2.672, 5.286, 11.575], [0.524, 9.231, 5.672], [5.742, 9.034, 11.825], [4.18, 2.098, 13.626], [8.793, 0.679, 12.576], [8.339, 3.732, 8.618], [0.28, 7.051, 11.732], [3.242, 3.494, 8.804], [4.696, 9.592, 7.361], [5.389, 7.23, 6.591], [7.774, 2.646, 6.242], [4.857, 0.524, 6.66], [4.173, 8.086, 7.269], [8.179, 8.364, 17.798], [3.883, 7.493, 8.762], [3.593, 0.827, 5.676], [7.728, 3.547, 10.151], [3.078, 7.715, 17.372], [8.115, 3.886, 16.376], [1.544, 5.079, 7.63], [6.196, 0.616, 5.761], [8.418, 5.297, 15.641], [2.431, 3.692, 11.631], [9.951, 7.574, 10.412], [0.556, 6.672, 5.903], [9.264, 0.407, 10.038], [1.244, 5.896, 11.113], [10.387, 0.167, 6.029], [2.803, 8.039, 6.408], [2.924, 4.26, 7.4], [5.422, 1.467, 10.911], [10.269, 0.291, 7.639], [5.018, 2.652, 21.369], [8.499, 0.943, 21.717], [6.131, 4.429, 22.727], [6.522, 6.207, 13.617], [1.856, 6.176, 23.704], [5.097, 6.229, 21.145], [4.292, 4.339, 19.494], [4.124, 6.75, 18.702], [5.423, 2.565, 19.244], [2.929, 4.031, 17.846], [1.963, 2.513, 18.727], [8.487, 7.916, 21.728], [9.542, 0.927, 23.482], [7.138, 3.022, 20.152], [0.674, 0.733, 20.455], [6.13, 0.929, 22.734], [8.328, 2.677, 23.829], [3.186, 7.927, 23.666], [7.019, 6.182, 22.109], [9.24, 6.041, 18.22], [9.936, 9.25, 19.952], [1.857, 9.673, 23.708], [4.119, 7.89, 21.868], [7.02, 2.678, 22.11], [0.924, 2.679, 20.391], [8.326, 6.171, 23.824], [0.395, 7.89, 16.908], [2.111, 3.957, 16.007], [1.665, 1.111, 16.357], [0.55, 7.132, 19.956], [9.543, 4.427, 23.469], [9.95, 0.783, 15.013], [5.933, 1.485, 16.199], [3.182, 0.925, 23.655], [0.105, 2.669, 22.766], [9.613, 3.245, 16.542], [7.02, 9.679, 22.112], [8.568, 4.332, 21.732], [2.728, 6.108, 21.901], [8.325, 9.673, 23.835], [0.104, 6.175, 22.768], [0.104, 9.673, 22.777], [6.129, 7.929, 22.736], [0.817, 4.422, 24.542], [4.126, 4.525, 21.829], [4.152, 0.844, 21.83], [6.534, 9.563, 18.008], [8.624, 4.405, 19.467], [2.891, 7.998, 13.651], [4.248, 3.613, 14.184], [9.542, 7.927, 23.478], [9.13, 0.573, 19.648], [3.184, 4.429, 23.654], [3.172, 7.979, 20.032], [9.583, 2.571, 19.562], [2.567, 9.718, 21.801], [7.132, 10.424, 15.812], [5.63, 7.936, 18.632], [3.566, 5.222, 15.037], [5.068, 9.646, 21.373], [0.816, 0.927, 24.551], [0.248, 10.036, 16.429], [6.876, 7.536, 15.58], [4.329, 8.934, 12.603], [0.275, 4.744, 20.083], [1.856, 2.674, 23.702], [0.815, 7.922, 24.549], [4.043, 1.055, 19.696], [1.42, 9.153, 20.11], [4.204, 5.371, 16.972], [7.595, 6.074, 20.181], [2.52, 2.813, 21.754], [8.807, 7.098, 16.331], [0.554, 2.572, 15.432], [3.117, 0.697, 17.813], [2.087, 9.035, 15.289], [8.885, 7.579, 19.564], [4.738, 10.283, 17.184], [8.359, 10.137, 14.23], [2.082, 5.619, 18.854], [4.378, 2.511, 17.396], [1.268, 8.081, 12.502], [4.638, 7.052, 14.759], [9.524, 0.26, 17.741], [9.506, 6.602, 12.65], [7.131, 2.902, 15.541], [1.708, 9.85, 18.29], [0.979, 5.858, 19.651], [5.236, 2.002, 12.405], [6.617, 1.194, 18.218], [7.401, 9.776, 19.947], [7.429, 4.03, 17.853], [4.662, 1.082, 14.756], [7.602, 6.583, 12.084], [6.036, 6.974, 14.69]]}, "structure_after_r2SCAN": {"cell_angstrom": [10.5, 10.5, 30.0], "elements": "O O Si O Si Si Si O O O O Si O O O O O O O Si O Si O Si O Si Si O O Si O Si O O O O O Si O O Si O Si Si O O Si O O O O Si Si O O O Si O Si O O O O O O O O Si O Si Si O O O O O Hf O O Hf Hf Hf O O Hf O O O O O Hf O O Hf Hf Hf Hf O O O O O Hf O Hf O O O Hf O O O O O O O Hf Hf Hf Hf Hf O Hf Hf O O O O O O Hf O O Hf O O O Hf O O Hf O O O Zr Zr Zr O Zr O Zr O O O O O O O O B O O O O O Zr B", "tags": "10101110010010010110101010010010010000111011101000000100111001110110001011212111111121122221121212111121122121122222111111212111111121111221111111111111111111111111111", "positions_angstrom": [[3.935, 1.379, 10.253], [4.858, 1.587, 7.918], [4.852, 6.668, 9.785], [4.294, 5.002, 6.996], [9.547, 1.323, 11.315], [1.614, 2.44, 12.373], [1.928, 7.474, 16.305], [9.667, 4.363, 6.4], [8.791, 8.791, 8.544], [0.669, 1.526, 11.432], [9.619, 6.216, 8.064], [8.195, 3.984, 7.021], [3.903, 5.633, 10.556], [8.882, 0.385, 5.449], [7.023, 5.058, 6.665], [8.942, 2.791, 10.996], [2.601, 3.229, 6.184], [2.739, 1.511, 13.104], [6.484, 2.411, 10.148], [2.325, 1.642, 6.285], [9.461, 8.529, 15.075], [7.65, 1.052, 6.295], [2.022, 6.348, 15.138], [9.894, 7.629, 8.8], [7.154, 8.653, 12.643], [5.708, 5.776, 7.253], [1.197, 8.036, 6.524], [7.442, 4.89, 10.907], [0.794, 8.129, 8.122], [0.125, 5.529, 6.97], [5.793, 7.549, 10.838], [8.999, 10.402, 8.549], [2.305, 1.253, 7.888], [3.105, 5.824, 12.977], [0.942, 1.291, 5.542], [7.701, 0.554, 7.847], [5.988, 5.991, 8.84], [3.509, 1.893, 8.795], [5.91, 10.281, 10.896], [0.7, 3.073, 13.544], [2.684, 5.183, 11.544], [0.524, 9.231, 5.672], [5.764, 8.944, 11.811], [4.242, 1.939, 13.586], [8.835, 0.62, 12.567], [8.339, 3.732, 8.618], [0.313, 6.966, 11.714], [3.242, 3.494, 8.804], [4.696, 9.592, 7.361], [5.389, 7.23, 6.591], [7.774, 2.646, 6.242], [4.857, 0.524, 6.66], [4.173, 8.086, 7.269], [8.264, 8.077, 17.776], [3.883, 7.493, 8.762], [3.593, 0.827, 5.676], [7.754, 3.478, 10.148], [3.123, 7.41, 17.334], [8.185, 3.617, 16.307], [1.544, 5.079, 7.63], [6.196, 0.616, 5.761], [8.435, 5.046, 15.585], [2.471, 3.587, 11.588], [10.008, 7.555, 10.407], [0.556, 6.672, 5.903], [9.257, 0.377, 10.037], [1.246, 5.784, 11.1], [10.387, 0.167, 6.029], [2.803, 8.039, 6.408], [2.924, 4.26, 7.4], [5.462, 1.363, 10.874], [10.269, 0.291, 7.639], [5.1, 2.303, 21.336], [8.575, 0.602, 21.679], [6.21, 4.086, 22.686], [6.559, 6.091, 13.622], [1.936, 5.832, 23.662], [5.181, 5.888, 21.111], [4.367, 3.998, 19.472], [4.188, 6.456, 18.654], [5.485, 2.224, 19.226], [3.017, 3.72, 17.815], [2.045, 2.207, 18.694], [8.565, 7.586, 21.685], [9.621, 0.584, 23.44], [7.209, 2.696, 20.11], [0.747, 0.408, 20.427], [6.209, 0.585, 22.693], [8.407, 2.333, 23.787], [3.265, 7.584, 23.624], [7.098, 5.838, 22.067], [9.305, 5.739, 18.165], [10.009, 8.93, 19.897], [1.936, 9.329, 23.666], [4.196, 7.548, 21.833], [7.099, 2.335, 22.068], [1.004, 2.348, 20.354], [8.405, 5.828, 23.783], [0.426, 7.633, 16.886], [2.192, 3.703, 15.981], [1.724, 0.853, 16.333], [0.628, 6.808, 19.918], [9.622, 4.084, 23.427], [10.044, 0.552, 14.969], [6.014, 1.228, 16.165], [3.261, 0.582, 23.613], [0.184, 2.326, 22.724], [9.698, 3.008, 16.478], [7.099, 9.336, 22.071], [8.653, 3.985, 21.689], [2.807, 5.766, 21.862], [8.404, 9.33, 23.793], [0.183, 5.831, 22.727], [0.183, 9.33, 22.735], [6.208, 7.586, 22.694], [0.896, 4.079, 24.5], [4.209, 4.181, 21.79], [4.226, 0.497, 21.793], [6.597, 9.245, 17.937], [8.708, 4.072, 19.414], [2.953, 7.835, 13.651], [4.283, 3.468, 14.096], [9.621, 7.584, 23.436], [9.199, 0.247, 19.619], [3.263, 4.085, 23.612], [3.247, 7.655, 19.997], [9.661, 2.244, 19.538], [2.641, 9.378, 21.766], [7.19, 10.178, 15.711], [5.699, 7.637, 18.601], [3.586, 5.023, 15.022], [5.146, 9.302, 21.342], [0.895, 0.584, 24.509], [0.301, 9.788, 16.393], [6.885, 7.318, 15.652], [4.379, 8.83, 12.633], [0.354, 4.418, 20.022], [1.934, 2.331, 23.66], [0.894, 7.578, 24.507], [4.108, 0.705, 19.652], [1.492, 8.836, 20.071], [4.286, 5.076, 16.933], [7.686, 5.733, 20.143], [2.604, 2.456, 21.717], [8.862, 6.837, 16.295], [0.65, 2.334, 15.387], [3.193, 0.384, 17.752], [2.136, 8.799, 15.312], [8.964, 7.256, 19.527], [4.814, 9.979, 17.102], [8.449, 9.963, 14.178], [2.172, 5.306, 18.822], [4.455, 2.207, 17.378], [1.326, 7.961, 12.498], [4.659, 6.876, 14.773], [9.565, -0.018, 17.699], [9.53, 6.508, 12.614], [7.218, 2.623, 15.464], [1.782, 9.553, 18.259], [1.063, 5.537, 19.609], [5.33, 1.824, 12.398], [6.677, 0.878, 18.166], [7.464, 9.465, 19.9], [7.514, 3.712, 17.793], [4.672, 0.943, 14.753], [7.616, 6.488, 12.085], [6.057, 6.804, 14.724]]}, "run_times": ["melt and quench of 2 cells with the learned potential PET-MAD, 64 runs (167 atoms): 2,121 to 6,222 s each on 4 vCPUs (AMD EPYC, Intel Xeon).", "r²SCAN relaxation, 128 runs (167 atoms): 126 to 1,137 s each on 16 vCPUs (AMD EPYC, Intel Xeon).", "HSE06 single point, 4 runs (167 atoms): 639 to 1,405 s each on 16 vCPUs (AMD EPYC, Intel Xeon)."]}